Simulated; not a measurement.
{"formula": "CaAgSb", "space_group": "P6_3mc", "property": "relaxed structure and formation energy", "method": {"name": "r²SCAN+rVV10", "program": "dft", "known_error": "On compounds with a large volume per atom in our tests, it missed measured formation enthalpies by 0.06 eV per atom and volumes by 1.7% on average. Its competing phases and elements may have used one too. Put on one zero, their energies agreed within 0.13 meV per atom in nine of ten, but about one magnetic run in fifty ended in another state."}, "notes": ["A learned potential took the relaxation's first steps, and DFT finished it. No distortion of lower symmetry was looked for, except any that an order of spins or orbitals brings, so the crystal may be unstable against one.", "The values with spin–orbit coupling rest on a further run, with no atom moved. All the others leave it out.", "The hull is built from a list of measured and predicted phases of these elements, in the same method. Most of those were relaxed by a learned potential and then loosely by DFT, which in a few left the potential's cell as it was.", "In our tests the cohesive energies of 22 transition metals missed by 0.4 eV per atom on average, and a compound carries its elements' errors in proportion.", "The formation energy is relative to fcc Ca, fcc Ag and rhombohedral Sb.", "With spin–orbit coupling a gap in r²SCAN+rVV10 is usually too narrow, so it needn't be nearer the real one than the gap without."], "caution": "Some of these results are doubtful; see the notes after them.", "structure": {"cell": {"a": 4.718, "c": 7.642}, "sites": [["Ca", "2a", 0, 0, 0], ["Ag", "2b", "1/3", "2/3", 0.1928], ["Sb", "2b", "1/3", "2/3", 0.7847]], "relaxed_in": "r²SCAN+rVV10", "before_relaxation": {"source": "a calculated one from the Open Quantum Materials Database", "space_group": "P6_3mc", "cell": {"a": 4.763, "c": 7.645}, "sites": [["Ca", "2a", 0, 0, 0], ["Ag", "2b", "1/3", "2/3", 0.1936], ["Sb", "2b", "1/3", "2/3", 0.7859]]}}, "values": {"formation_energy_eV_per_atom": -0.8, "energy_above_hull_meV_per_atom": 6, "cohesive_energy_eV_per_atom": 3.53, "band_gap_eV": 0.36, "gap_is_direct": false, "least_direct_gap_eV": 0.86, "density_g_per_cm3": 6.08, "volume_Å3_per_atom": 24.55, "magnetic_order": "none", "formation_energy_with_spin_orbit_eV_per_atom": -0.799, "band_gap_with_spin_orbit_eV": 0.18, "least_direct_gap_with_spin_orbit_eV": 0.69, "dimensions_of_bonding": 3, "is_polar": true, "nearest_neighbours_Å": {"Ag–Sb": 2.81, "Ca–Ag": 3.1}, "neighbours": {"Ca": "6 Ag (3 at 3.10 and 3 at 3.60 Å), 6 Sb (3 at 3.18 and 3 at 3.49 Å) and 2 Ca at 3.82 Å", "Ag": "4 Sb (3 at 2.81 and 1 at 3.12 Å) and 6 Ca (3 at 3.10 and 3 at 3.60 Å)", "Sb": "4 Ag (3 at 2.81 and 1 at 3.12 Å) and 6 Ca (3 at 3.18 and 3 at 3.49 Å)"}, "lowest_mixture_of_other_formulas": [{"formula": "CaSb", "space_group": "P-62m", "share_of_atoms": 0.667, "formation_energy_eV_per_atom": -1.09, "structure_is_by_analogy": true}, {"formula": "Ag", "share_of_atoms": 0.333}], "energy_above_that_mixture_meV_per_atom": -73}, "measured": ["Measured on CaAgSb (Pnma): volume 24.75 Å³/atom (diffraction)."], "notes_on_the_results": {"notes": ["With a gap as narrow as this crystal's, r²SCAN+rVV10 can put the wrong valley lowest, as it does in Ge.", "The crystal lies 6 meV per atom above another structure of this formula, one built by analogy with a form of CaAgAs, in space group P-62m. That structure has a formation energy of −0.805 eV per atom and 24.4 Å³ per atom, and is listed with 9 atoms in its primitive cell. On its own mesh of k-points, that structure's gap is 0.2 eV in r²SCAN+rVV10 (a full calculation, which looks between those k-points, may find it up to 1 eV narrower, or closed).", "Another structure of this formula, a measured one (COD 1509165) in space group Pnma, lies 3 meV per atom above the crystal, which counts as a tie, and has nearly the same volume.", "The relaxed crystal is itself among the listed phases, one built by analogy with a form of CaAgBi.", "No moments survive from a start with parallel spins.", "The band gap is indirect, from Γ to M. The least direct gap lies at Γ.", "In r²SCAN+rVV10, a gap as narrow as this crystal's is often half the real one, or less."]}, "run_times": {"relaxation_and_ground_state": ["The learned potential PET-MAD, first guess at the structure, which DFT may not use (6 atoms): 12 s on 4 vCPUs (AMD EPYC).", "r²SCAN+rVV10 single point, 6 runs (6 atoms): from 6 s (108 k-points, light settings) to 13 s (384 k-points) on 4 vCPUs (AMD EPYC), summing to 55 s.", "r²SCAN+rVV10 relaxation (6 atoms, 144 k-points, 6 steps): 22 s on 4 vCPUs (AMD EPYC).", "r²SCAN+rVV10 single point with band energies, 2 runs (6 atoms, 196 k-points): 8 s (bands at 8 k-points) and 18 s (bands at 90 k-points) on 4 vCPUs (AMD EPYC).", "r²SCAN+rVV10+SOC single point with band energies (6 atoms, 108 k-points, bands at 10 k-points): 20 s on 4 vCPUs (AMD EPYC).", "r²SCAN+rVV10+SOC single point with band energies (6 atoms, 108 k-points, with a search for the band edges over many further k-points): 10 s on 16 vCPUs (AMD EPYC).", "Together these used 12 vCPU-minutes."]}}